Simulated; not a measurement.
{"formula": "RbAl(SeO3)(SeO4)", "space_group": "R-3m", "property": "refractive index and optical absorption", "method": {"name": "r²SCAN by independent particles, moved to HSE06's gap, without excitons, local fields, phonons or spin–orbit coupling", "program": "dft", "known_error": "In our tests on 54 crystals with direct gaps over 1.2 eV, it missed the refractive index measured below the gap by 3% on average, while Abbe numbers were about a quarter too high, and absorption near the edge was often only half the measured."}, "notes": ["The remaining notes are on the crystal's structure and ground state.", "The gap in r²SCAN is typically 20 to 30% too narrow, by our tests."], "values": {"refractive_index_at_long_wavelengths": 1.68, "electronic_permittivity": 2.81, "refractive_index_at_589_nm": 1.7, "refractive_index_at_589_nm_by_polarisation": {"across c": 1.72, "along c": 1.64}, "birefringence_at_long_wavelengths": 0.071, "birefringence_at_589_nm": 0.076, "abbe_number": 52, "onset_of_direct_absorption_at_1_per_μm_eV": 5.93, "onset_above_band_gap_eV": 1.14, "onset_of_direct_absorption_at_10_per_μm_eV": 7.12, "direct_absorption_at_589_nm_per_μm": 0, "efficiency_of_an_ideal_solar_cell_0.5_μm_thick_by_direct_absorption_percent": 0.0}, "structure": {"cell": {"a": 5.292, "c": 41.309}, "sites": [["Rb", "3a", 0, 0, 0], ["Rb", "3b", 0, 0, 0.5], ["Al", "6c", 0, 0, 0.0988], ["Se", "6c", 0, 0, 0.2295], ["Se", "6c", 0, 0, 0.3877], ["O", "6c", 0, 0, 0.3487], ["O", "18h", 0.1637, 0.8363, 0.0675], ["O", "18h", 0.1642, 0.8358, 0.7898]], "relaxed_in": "r²SCAN", "starting_structure": "a guess, made by putting other elements into another crystal's structure, and relaxing or resizing it with learned potentials"}, "ground_state": {"method": "r²SCAN", "program": "dft", "energy_above_hull_meV_per_atom": 10, "magnetic_order": "none"}, "notes_on_the_results": {"notes": ["Every transition is moved up by 1.27 eV, which makes the least direct gap 4.83 eV, as in HSE06. The band gap in HSE06 is 4.78 eV, and without phonons nothing is absorbed between the two.", "The transition across r²SCAN's least direct gap, at Γ, is forbidden or nearly so: its Kane energy 2|p|²/m is under 0.01 eV. The first transition at that point whose mean Kane energy is 1 eV or more lies 1.16 eV higher.", "Direct absorption that is under 1 per μm, but can still matter in a thick piece, begins at the least direct gap of 4.83 eV.", "Some polarisation reaches 1 per μm at 5.62 eV, and at 5.94 eV all of them do, a spread of 0.33 eV. By axis, it is first reached at 5.94 eV across c and 5.62 eV along c.", "Up to 12 eV, the mean ε₂, smoothed by 0.1 eV, has peaks of 3.6 at 7.6 eV, 2.8 at 8.2 eV and 3.3 at 10.2 eV.", "The onsets share the error of HSE06's gap. In our tests on crystals other than halides to which it gave 4 to 6 eV, HSE06 missed 14 measured band gaps by 0.4 eV on average, nearly always too narrow, and 28 edges of absorption by as much, either way."]}, "run_times": {"this_property": ["HSE06 single point with band energies (22 atoms, 16 k-points, bands at 3 k-points): 26 s on 16 vCPUs (Intel Xeon).", "r²SCAN single point with independent-particle optics (22 atoms, 64 k-points, 156 bands, k·p interpolation between the k-points): 94 s on 4 vCPUs (Intel Xeon).", "r²SCAN single point with independent-particle optics (22 atoms, 64 k-points, 1 k-point for the optics, 40 empty bands): 26 s on 4 vCPUs (Intel Xeon).", "Together these used 15 vCPU-minutes."]}}